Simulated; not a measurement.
{"formula": "Cs3VCl6", "space_group": "P2_1/c", "property": "electric field gradients and quadrupole couplings", "method": {"name": "r²SCAN+U+rVV10 (U = 1 eV on V)", "program": "dft", "known_error": "In our tests on 74 crystals, none a known magnet or with a U, 83 quadrupole couplings lay typically 10% from the measured ones, but small ones can be far off, and in four salts with nearly degenerate d orbitals Fe's Mössbauer splittings were mostly 1.6 to 3 times too large."}, "notes": ["The gradients are for atoms at rest. Vzz is the tensor's principal value of largest size. A coupling is the size of eQVzz/h, for the isotope's tabulated quadrupole moment Q (Stone, IAEA, INDC(NDS)-0833, 2021). A site's number counts its element's sites in the structure's order.", "The gradients are those of the magnetic state, whose order, uneven filling of the orbitals or slight distortion can give a site a gradient or an asymmetry that the structure's symmetry forbids. Where it makes a site's atoms differ, the largest is given. An NQR line leaves out the hyperfine field of that order, which would split it.", "The remaining notes are on the crystal's structure and ground state.", "In our tests on five chlorides and bromides, the gap in r²SCAN with a U was up to 1.5 eV too narrow.", "r²SCAN+U+rVV10 can choose the wrong magnetic order, or give one to a crystal that really has none."], "caution": "The crystal's structure or ground state is in some doubt; see the notes after the results.", "values": {"sites": {"Cs1": {"Vzz_1e21_V_per_m2": 2.39, "asymmetry": 0.78, "isotope": "133Cs", "quadrupole_coupling_size_MHz": 0.198, "highest_NQR_line_MHz": 0.04}, "Cs2": {"Vzz_1e21_V_per_m2": -4.19, "asymmetry": 0.25, "isotope": "133Cs", "quadrupole_coupling_size_MHz": 0.347, "highest_NQR_line_MHz": 0.074}, "V": {"Vzz_1e21_V_per_m2": 7.44, "asymmetry": 0.16, "isotope": "51V", "quadrupole_coupling_size_MHz": 9.35, "highest_NQR_line_MHz": 2.0}, "Cl1": {"Vzz_1e21_V_per_m2": 8.73, "asymmetry": 0.16, "Vzz_axis": "towards a neighbouring V", "isotope": "35Cl", "quadrupole_coupling_size_MHz": 17.2, "highest_NQR_line_MHz": 8.66}, "Cl2": {"Vzz_1e21_V_per_m2": 8.77, "asymmetry": 0.15, "Vzz_axis": "towards a neighbouring V", "isotope": "35Cl", "quadrupole_coupling_size_MHz": 17.3, "highest_NQR_line_MHz": 8.7}, "Cl3": {"Vzz_1e21_V_per_m2": 8.93, "asymmetry": 0.05, "Vzz_axis": "towards a neighbouring V", "isotope": "35Cl", "quadrupole_coupling_size_MHz": 17.6, "highest_NQR_line_MHz": 8.83}}}, "structure": {"cell": {"a": 7.534, "b": 8.071, "c": 13.462, "beta": 124.22}, "sites": [["Cs", "2a", 0, 0, 0], ["Cs", "4e", 0.2744, 0.0614, 0.7526], ["V", "2d", 0.5, 0, 0.5], ["Cl", "4e", 0.2233, 0.02, 0.2898], ["Cl", "4e", 0.2631, 0.6553, 0.0306], ["Cl", "4e", 0.3803, 0.2541, 0.537]], "relaxed_in": "r²SCAN+U+rVV10 (U = 1 eV on V)", "starting_structure": "a calculated one from the Alexandria database"}, "ground_state": {"method": "r²SCAN+U+rVV10", "program": "dft", "energy_above_hull_meV_per_atom": 38, "magnetic_order": "ferromagnetic", "kind_of_order_is_decided_in_this_method": false}, "notes_on_the_results": {"notes": ["By Löwdin's projections, Cl1's p orbital along the axis of Vzz holds 1.73 electrons, and the two across it 1.87 each on average; Cl2's p orbital along the axis of Vzz holds 1.73 electrons, and the two across it 1.87 each on average; Cl3's p orbital along the axis of Vzz holds 1.73 electrons, and the two across it 1.88 each on average. These counts move charge from anions to cations, so they compare only between sites with like neighbours, and to about 0.03 electron. In our tests an imbalance of under 0.2 electron followed the gradient poorly.", "The remaining notes are on the crystal's structure and ground state.", "The crystal lies 38 meV per atom above another structure of this formula, one built by analogy with a form of Cs₃ErCl₆, in space group C2/c.", "The magnetic order is undecided, since the lowest states are too close to rank with confidence. The spins lie 7.5 Å or more apart and hardly couple, so they would be paramagnetic at all but the lowest temperatures.", "The electrons with a U may settle in several states, and this is the lowest that a search found in this cell."]}, "run_times": {"this_property": ["r²SCAN+U+rVV10 single point with electric field gradients (20 atoms, 60 k-points, spin-polarised): 45 s on 16 vCPUs (AMD EPYC).", "r²SCAN+U+rVV10 single point (20 atoms, 60 k-points, spin-polarised): 66 s on 16 vCPUs (AMD EPYC).", "Together these used 30 vCPU-minutes."]}}